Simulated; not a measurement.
{"formula": "KEuGeS4", "space_group": "P2_1", "property": "relaxed structure and ground state", "method": {"name": "BLYP", "program": "dft", "in_general": "The crystal is relaxed with density functional theory in a plane-wave PAW code, using BLYP, a GGA functional, with spin. DFT starts from a learned potential's guess (PET-MAD or PET-OMat) where that lies near the starting structure, and from the starting structure too where the guess goes far. A few collinear magnetic orders are tried wherever a moment survives, and the relaxation keeps the starting symmetry unless such an order lowers it. All this is at 0 K, for perfectly ordered crystals, without zero-point energy, spin–orbit coupling, a Hubbard U or long-range dispersion forces.", "caveats": ["The ground state's runs didn't search the filling of the open d or f shell, so a state of lower energy, perhaps with a gap, may have been missed."]}, "notes": ["Eu's 4f electrons are in the valence. Functionals often place such levels poorly, and we haven't tested BLYP on them."], "caution": "Some of these results are doubtful; see the notes after them.", "values": {"volume_Å3_per_atom": 29.56, "density_g_per_cm3": 3.14, "formation_energy_eV_per_atom": -1.162, "band_gap_eV": 0.0, "magnetic_order": "ferromagnetic", "net_spin_moment_μB_per_formula_unit": 6.0, "largest_atomic_spin_moment_μB": 6.41}, "structure": {"cell": {"a": 6.907, "b": 6.987, "c": 8.925, "beta": 106.06}, "sites": [["K", "2a", 0.2289, 0, 0.4318], ["Eu", "2a", 0.2692, 0.9716, 0.944], ["Ge", "2a", 0.2712, 0.5218, 0.1777], ["S", "2a", 0.0706, 0.5888, 0.9365], ["S", "2a", 0.0673, 0.5273, 0.3337], ["S", "2a", 0.4881, 0.2503, 0.776], ["S", "2a", 0.4594, 0.253, 0.1985]], "relaxed_in": "BLYP", "starting_structure": "a measured one from the Crystallography Open Database", "before_relaxation": {"space_group": "P2_1", "cell": {"a": 6.51, "b": 6.649, "c": 8.603, "beta": 107.8}, "sites": [["K", "2a", 0.2329, 0, 0.4361], ["Eu", "2a", 0.2698, 0.9822, 0.9475], ["Ge", "2a", 0.2792, 0.5165, 0.1792], ["S", "2a", 0.0729, 0.5746, 0.927], ["S", "2a", 0.0792, 0.5187, 0.3411], ["S", "2a", 0.4741, 0.2554, 0.7753], ["S", "2a", 0.4843, 0.2459, 0.2084]]}}, "measured": ["Measured at 167 K: a = 6.510 Å, b = 6.649 Å, c = 8.603 Å and β = 107.80° (Evenson and Dorhout, Inorganic Chemistry, 2001; COD 4319635). The relaxed volume is 16.7% larger. In the measured cell, the relaxed fractional coordinates put every atom within 0.17 Å of its measured place."], "notes_on_the_results": {"notes": ["Relaxed KEuGeS₄: space group P2_1, 14 atoms in the primitive cell, 29.56 Å³ per atom, 3.14 g/cm³", "Neighbours: K has 8 S at 3.31 to 3.88 Å. Eu has 7 S at 2.92 to 3.10 Å. Ge has 4 S (1 at 2.24 and 3 at 2.26 Å) [GeS₄ tetrahedron, angles 101 to 116°]. S1 has 1 Ge at 2.26 Å, 2 Eu at 2.95 and 3.00 Å and 1 K at 3.42 Å. S2 has 1 Ge at 2.24 Å, 1 Eu at 2.92 Å and 3 K (1 at 3.31, 1 at 3.52 and 1 at 3.88 Å). S3 and S4 have 1 Ge at 2.26 Å, 2 Eu at 2.96 to 3.10 Å and 2 K at 3.44 to 3.82 Å. The shortest Eu–Ge distance is 3.60 Å.", "Formation energy: −1.162 eV per atom, from bcc K (space group Im-3m), bcc Eu (space group Im-3m, antiferromagnetic in BLYP), Ge (space group Fd-3m) and orthorhombic S₈ (space group Fddd).", "Magnetism: undecided, since the lowest states are too close to rank with confidence. One has opposed spins and no net moment, and the results here are for another, which is ferromagnetic, with a net moment of 6.00 μB per formula unit (μ₀M = 0.338 T). The moments within atomic spheres, whose radii are about 0.4 of each atom's shortest bond and so grow with it, are Eu 6.41, S1 −0.10, S2 −0.07, S3 −0.07, S4 −0.08 μB.", "This is the lowest state found from 15 collinear starts. On the structure relaxed from parallel spins, rougher runs with fewer k-points give the states these energies in meV per Eu, by the share of Eu–Eu pairs that are opposed: parallel, 0; none at 4.65 Å, none at 5.39 Å, none at 6.91 Å and all at 8.52 Å, +1.0; half at 4.65 Å, half at 5.39 Å, none at 6.91 Å and half at 8.52 Å, +10.2; all at 4.65 Å, none at 5.39 Å, all at 6.91 Å and none at 8.52 Å, +11.1. With the full k-points, and relaxed only where that promised a gain, the best other state lies 1.0 meV per Eu higher. The list leaves out further states, from +12.1 up.", "Band gap (BLYP): none, so it is a metal. The density of states at the Fermi level, averaged over about 0.1 eV, is 0.61 per eV per atom. Its spin polarisation is 100%, in favour of the majority spin. It is a half-metal: the minority spin has a gap of 2.57 eV, with the Fermi level 0.17 eV above the gap's lower edge."]}, "run_times": {"this_calculation": ["BLYP single point, 2 runs (14 atoms, spin-polarised): 45 s (24 k-points) and 83 s (80 k-points, light settings) on 4 vCPUs (Intel Xeon).", "BLYP single point, 22 runs (spin-polarised): from 13 s (14 atoms, 96 k-points, light settings) to 66 s (14 atoms, 200 k-points) on 16 vCPUs, summing to 12 min.", "BLYP relaxation (14 atoms, 96 k-points, spin-polarised, 8 steps): 2.3 min on 16 vCPUs (AMD EPYC).", "BLYP single point with band energies, 2 runs (14 atoms, 240 k-points, spin-polarised): 51 s (bands at 21 k-points) and 90 s (bands at 182 k-points) on 16 vCPUs (AMD EPYC).", "Together these used 4.7 vCPU-hours."]}}